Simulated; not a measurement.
{"formula": "IrPd3Ge4", "space_group": "Pm", "property": "electric field gradients and quadrupole couplings", "method": {"name": "r²SCAN", "program": "our DFT code", "known_error": "These runs use's own PAW data, which differ from the ground state's."}, "notes": ["The gradients are for atoms at rest. Vzz is the tensor's principal value of largest size. A coupling is the size of eQVzz/h, for the isotope's tabulated quadrupole moment Q (Stone, IAEA, INDC(NDS)-0833, 2021). A site's number counts its element's sites in the structure's order.", "Spin–orbit coupling is left out, which can move the gradients at and beside Ir. In our tests it moved some heavy elements' by next to nothing, and Bi's in Bi₂Se₃ by over half."], "structure": {"cell": {"a": 5.708, "b": 3.573, "c": 6.258, "beta": 90.2}, "sites": [["Ir", "1a", 0, 0, 0], ["Pd", "1a", 0.4972, 0, 0.1191], ["Pd", "1b", 0.0032, 0.5, 0.6126], ["Pd", "1b", 0.5013, 0.5, 0.5036], ["Ge", "1a", 0.3123, 0, 0.7333], ["Ge", "1a", 0.8196, 0, 0.3821], ["Ge", "1b", 0.1796, 0.5, 0.225], ["Ge", "1b", 0.7007, 0.5, 0.8937]], "relaxed_in": "r²SCAN", "starting_structure": "a calculated one from the Open Quantum Materials Database"}, "values": {"sites": {"Ir": {"Vzz_1e21_V_per_m2": -9.24, "asymmetry": 0.7, "Vzz_axis": "at 65° to its shortest bond (to Ge)", "isotope": "191Ir", "quadrupole_coupling_size_MHz": 182, "highest_NQR_line_MHz": 98.3}, "Pd1": {"Vzz_1e21_V_per_m2": 3.34, "asymmetry": 0.67, "isotope": "105Pd", "quadrupole_coupling_size_MHz": 53.3, "highest_NQR_line_MHz": 14.9}, "Pd2": {"Vzz_1e21_V_per_m2": 3.86, "asymmetry": 0.12, "isotope": "105Pd", "quadrupole_coupling_size_MHz": 61.6, "highest_NQR_line_MHz": 18.4}, "Pd3": {"Vzz_1e21_V_per_m2": 4.5, "asymmetry": 0.44, "isotope": "105Pd", "quadrupole_coupling_size_MHz": 71.8, "highest_NQR_line_MHz": 20.8}, "Ge1": {"Vzz_1e21_V_per_m2": -11.3, "asymmetry": 0.28, "isotope": "73Ge", "quadrupole_coupling_size_MHz": 53.7, "highest_NQR_line_MHz": 8.9}, "Ge2": {"Vzz_1e21_V_per_m2": -6.68, "asymmetry": 0.08, "isotope": "73Ge", "quadrupole_coupling_size_MHz": 31.7, "highest_NQR_line_MHz": 5.28}, "Ge3": {"Vzz_1e21_V_per_m2": 8.82, "asymmetry": 0.78, "isotope": "73Ge", "quadrupole_coupling_size_MHz": 41.8, "highest_NQR_line_MHz": 6.61}, "Ge4": {"Vzz_1e21_V_per_m2": 4.44, "asymmetry": 0.71, "isotope": "73Ge", "quadrupole_coupling_size_MHz": 21.0, "highest_NQR_line_MHz": 3.36}}}, "ground_state": {"method": "r²SCAN", "program": "our DFT code", "energy_above_hull_meV_per_atom": 0, "magnetic_order": "none"}, "notes_on_the_results": {"notes": ["By Löwdin's projections in our DFT code, Ir's d orbitals hold 8.11 electrons, and dxy + dx²−y² − (dxz + dyz)/2 − dz² is 0.00, with z along the axis of Vzz. These counts move charge from anions to cations, so they compare only between sites with like neighbours, and to about 0.03 electron. A positive imbalance makes Vzz more positive, but uneven p orbitals, which aren't counted, often outweigh it.", "The gradient at Pd1, Pd2 and Pd3 is what is left of large parts that cancel. In our repeats of gradients over 0.3 × 10²¹ V/m² that passed our other checks, our DFT code's and VASP's sizes differed by over a quarter at 3 of 36 sites of Pd.", "The gradient at Ir is less sure than the known error says.", "At Pd1, Pd2, Pd3, Ge1, Ge2, Ge3 and Ge4, a coarser mesh of k-points may change the gradient by up to a quarter, or by 0.04 × 10²¹ V/m² where it is small."]}, "run_times": {"this_property": ["Our DFT code, r²SCAN single point with electric field gradients (8 atoms, 2,880 k-points): 1.8 min on 16 vCPUs (Intel Xeon).", "Our DFT code, r²SCAN single point with electric field gradients on a coarser k-mesh as a check (8 atoms, 1,430 k-points): 3.2 min on 4 vCPUs (Intel Xeon).", "Our DFT code, r²SCAN single point (8 atoms, 672 k-points): 27 s on 16 vCPUs (AMD EPYC).", "Together these used 50 vCPU-minutes."]}}